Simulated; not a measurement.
{"material": "amorphous Sb₂₈As₁₃Te₅₉", "family": "selector and phase-change alloys", "design": {"base": "Te", "second": "As", "second_percent": 13, "third": "Sb", "third_percent": 28, "fourth": null, "fourth_percent": 0}, "nominal_atomic_percent": {"As": 13.0, "Sb": 28.0, "Te": 59.0}, "method": "One cell of this glass, which learned potentials quenched from the melt and DFT then relaxed. One cell's values scatter about the glass's. The melts were cooled under a load, which was chosen to bring six trial glasses near their measured densities. So fast a quench leaves more disorder than a real glass has, and the composition may really crystallise or unmix. The cells were relaxed in r²SCAN+rVV10 at one k-point, without spin, first by VASP and then more tightly by our DFT code, which moved this cell's atoms by up to 0.23 Å. The density, the neighbours, the spectrum and HSE06's levels are our DFT code's, of the cells as it left them. The moduli, the formation energy and any dielectric constant are VASP's, of the cells as VASP had left them. A cell counts as relaxed if no force is over 0.15 eV/Å. A learned potential proposes how the ions follow a strain or a field, and directions in which it slides are pinned. That can leave one cell's modulus a fifth too high. The moduli are Voigt's averages, an upper bound. Neighbours are counted within 0.4 Å of the sum of their covalent radii but not across four-membered rings, and their means are over the atoms. The mean bond length averages each kind of bond's median. The formation energy is from the elements' crystals and molecules, whose runs had their own cutoff and k-meshes, with no correction. The electrons' responses are plain r²SCAN's. The spectrum is our DFT code's, of independent electrons on a 2×2×2 mesh, with the empty bands raised by HSE06's shift. Tauc's line is fitted where α is 100,000 to 400,000 per cm. The index is at 1550 nm, from that spectrum alone. The index leaves out the defects' absorption, below the Tauc gap or under 0.25 eV in r²SCAN. From that cut up to the foot of the range of Tauc's fit, or to 0.2 eV above the cut if that is higher, ε₂ is capped by a curve of Tauc's form, (1 − cut/E)², which is scaled to meet the spectrum there, so that ε₂ falls to zero with no step. That shape is a choice. The cut, and the share of ε₂ that the cap keeps, are the whole glass's. A nearly gapless cell's index can be a fifth from the others'. In plain r²SCAN this cell's gap is 0.29 eV at Γ, but 0.12 eV on the spectrum's mesh, so a gap at Γ overstates its band gap.", "check_against_measurements": {"summary": "Against measurements on chalcogenide films and glasses, this method's mean error, and its root-mean-square error in a change, were: density 3% low and 4% (32 cases, and 1 with no value); Young's modulus 14% low and 20% (32 cases); index 7% high and 11% (18 cases); dielectric constant κ 4% high and 24% (8 cases, and 2 with no value); Tauc gap 22% low and 29% (27 cases). Over amorphous materials of all sorts, they were 1% high and 2% for 50 bond lengths, and 1% high and 13% for 53 coordination numbers. Between like materials the Tauc gap did no better than predicting no change. There were too few cases to judge dielectric constant κ. No formation energy or thermal conductivity was compared. The check didn't have the cap on the spectrum, or our DFT code's relaxation, spectra and levels, so the errors with those are untested.", "properties": {"density": {"bar": "met", "least_change_taken_as_resolved": "10%"}, "Young's modulus": {"bar": "missed, with an error in a change of 20%, against a bar of 13% and 44% for predicting no change", "least_change_taken_as_resolved": "22%"}, "refractive index": {"bar": "missed, with an error in a change of 11%, against a bar of 3.5% and 22% for predicting no change", "least_change_taken_as_resolved": "13%"}, "mean bond length": {"bar": "missed, with an error in a change of 2.7% among films, against a bar of 2% and 22% for predicting no change", "least_change_taken_as_resolved": "4%"}, "mean coordination number": {"bar": "missed, with an error in a change of 13% (15% among films), against a bar of 10% and 69% for predicting no change", "least_change_taken_as_resolved": "17%"}}, "failed": {"Tauc gap, between like materials": "an error in a change of 29%, against a bar of 9% and 24% for predicting no change"}}, "atoms_in_the_cell": {"As": 13, "Sb": 29, "Te": 60}, "density_g_per_cm3": 5.66, "youngs_modulus_gpa": null, "mean_coordination": 2.51, "mean_bond_length_angstrom": 2.803, "formation_energy_ev_per_atom": 0.033, "refractive_index": 4.516, "tauc_gap_ev": 0.912, "bulk_modulus_gpa": null, "shear_modulus_gpa": null, "hse06_gap_between_levels_at_gamma_ev": 0.448, "failures": ["It gave no response to a field. As VASP had left it, its gap in r²SCAN is under 0.25 eV, which is too narrow for a finite field."], "structure_from_the_learned_potential": {"cubic_cell_side_angstrom": 15.011, "positions_angstrom": {"As": [[1.255, 13.103, 9.492], [7.455, 9.117, 5.67], [4.444, 12.278, 8.851], [9.011, 3.237, 5.108], [9.59, 8.273, 6.634], [4.025, 10.389, 5.588], [3.915, 12.683, 6.5], [6.003, 8.815, 7.653], [6.568, 3.199, 5.184], [13.086, 13.674, 14.769], [2.48, 10.985, 9.687], [1.924, 0.217, 0.668], [8.49, 5.007, 1.599]], "Sb": [[8.532, 8.129, 13.419], [11.861, 9.278, 11.462], [8.019, 0.573, 11.794], [11.716, 14.517, 4.967], [0.996, 7.288, 4.673], [11.571, 13.37, 12.507], [10.638, 2.605, 14.458], [0.413, 5.287, 9.663], [6.462, 8.566, 2.1], [14.515, 2.025, 7.701], [14.426, 1.186, 1.587], [7.941, 8.021, 9.381], [7.347, 12.359, 14.96], [3.521, 2.786, 3.167], [5.726, 14.054, 3.423], [11.268, 8.492, 4.484], [4.962, 6.34, 11.661], [14.546, 11.544, 2.785], [12.086, 5.07, 6.69], [12.99, 5.698, 13.008], [3.407, 14.792, 9.645], [1.106, 8.095, 12.139], [10.601, 1.074, 8.465], [2.734, 8.854, 1.673], [3.929, 14.025, 12.403], [12.912, 11.015, 7.297], [3.406, 3.714, 8.509], [1.096, 5.052, 1.066], [0.075, 12.416, 13.536]], "Te": [[2.969, 7.349, 9.973], [13.35, 8.329, 6.427], [12.766, 0.63, 11.29], [9.224, 9.231, 1.925], [1.077, 0.023, 13.055], [5.765, 1.973, 9.733], [6.691, 12.843, 12.122], [13.265, 4.784, 0.68], [2.989, 0.047, 3.523], [10.026, 6.684, 11.497], [6.517, 2.059, 2.827], [0.826, 5.33, 12.805], [14.32, 7.946, 9.803], [3.572, 6.768, 3.547], [13.05, 3.646, 9.541], [0.508, 3.333, 3.355], [9.848, 2.944, 11.37], [5.663, 10.065, 14.823], [9.709, 10.648, 12.838], [6.297, 8.884, 11.513], [6.909, 11.419, 8.745], [9.545, 15.002, 14.177], [9.436, 4.324, 7.449], [3.332, 7.298, 14.378], [10.166, 14.623, 2.546], [11.785, 5.785, 3.962], [6.514, 2.543, 14.043], [12.963, 14.464, 8.035], [4.121, 11.505, 3.226], [6.003, 0.895, 6.633], [10.374, 10.173, 8.335], [7.938, 5.707, 4.061], [8.257, 11.96, 2.967], [6.683, 5.401, 9.412], [12.425, 11.441, 0.922], [13.231, 8.425, 13.842], [9.386, 13.962, 9.872], [7.546, 11.738, 5.848], [11.281, 2.176, 2.257], [13.301, 2.223, 13.523], [14.952, 8.227, 2.105], [3.045, 11.253, 12.219], [3.323, 1.888, 6.374], [1.473, 9.745, 5.954], [12.715, 2.584, 5.564], [4.405, 2.555, 12.171], [9.09, 0.421, 6.171], [1.658, 12.168, 0.907], [1.105, 4.794, 6.901], [11.796, 11.675, 4.781], [13.367, 11.629, 10.833], [14.457, 14.367, 3.753], [1.314, 13.215, 6.891], [5.482, 6.116, 6.977], [10.282, 6.773, 0.735], [1.704, 2.207, 10.267], [6.282, 6.1, 0.611], [5.362, 14.228, 0.637], [7.997, 4.559, 12.719], [2.854, 2.794, 0.272]]}}, "structure_relaxed_by_dft": {"cubic_cell_side_angstrom": 15.28, "positions_angstrom": {"As": [[1.336, 13.396, 9.646], [7.672, 9.203, 5.704], [4.568, 12.539, 9.004], [9.061, 3.714, 5.103], [9.838, 8.433, 6.728], [4.1, 10.673, 5.647], [3.981, 12.95, 6.641], [6.184, 9.085, 7.709], [6.632, 3.285, 5.326], [13.254, 13.942, 14.858], [2.581, 11.273, 9.782], [2.111, 0.377, 0.755], [8.619, 5.259, 1.673]], "Sb": [[8.708, 8.304, 13.644], [12.019, 9.341, 11.611], [8.25, 0.688, 11.994], [11.792, 14.743, 4.996], [1.095, 7.441, 4.952], [11.831, 13.519, 12.533], [10.997, 2.525, 14.55], [0.528, 5.338, 9.855], [6.564, 8.884, 1.979], [14.81, 2.062, 7.893], [14.692, 1.228, 1.636], [8.027, 8.187, 9.486], [7.175, 12.617, 15.064], [3.739, 2.846, 3.296], [5.632, 14.217, 3.352], [11.543, 8.615, 4.6], [5.089, 6.423, 11.938], [14.728, 11.887, 2.645], [12.202, 5.235, 7.058], [13.171, 5.777, 13.373], [3.483, 15.127, 9.808], [1.065, 8.135, 12.374], [10.797, 1.067, 8.487], [2.598, 8.829, 1.785], [3.969, 14.266, 12.558], [12.983, 11.35, 7.381], [3.572, 3.808, 8.754], [0.96, 5.116, 1.257], [0.135, 12.917, 13.65]], "Te": [[3.077, 7.471, 10.302], [13.644, 8.735, 6.481], [13.12, 0.5, 11.404], [9.353, 9.464, 1.924], [1.296, 0.283, 13.506], [5.918, 2.118, 10.061], [6.735, 13.269, 12.328], [13.419, 4.784, 0.738], [3.069, 0.145, 3.711], [10.1, 6.75, 11.778], [6.544, 2.266, 2.891], [0.719, 5.394, 13.096], [14.637, 7.91, 9.964], [3.545, 6.827, 3.634], [13.442, 3.671, 9.793], [0.332, 3.292, 3.454], [10.069, 3.007, 11.572], [5.568, 10.258, 14.968], [9.935, 10.779, 12.989], [6.43, 8.959, 11.708], [6.915, 11.401, 8.842], [9.82, 15.241, 14.332], [9.487, 4.42, 7.575], [3.258, 7.422, 14.755], [10.494, 14.724, 2.463], [12.15, 5.894, 4.266], [6.681, 2.504, 14.273], [13.205, 14.808, 8.171], [4.039, 11.795, 3.263], [6.231, 1.06, 6.773], [10.51, 10.35, 8.412], [8.117, 6.006, 4.133], [8.318, 12.154, 2.953], [6.87, 5.513, 9.751], [12.644, 11.7, 0.771], [13.448, 8.501, 14.021], [9.505, 14.305, 10.048], [7.71, 11.812, 5.69], [11.715, 1.912, 2.11], [13.698, 2.007, 13.688], [15.189, 7.936, 2.315], [3.13, 11.506, 12.331], [3.557, 1.925, 6.661], [1.526, 10.088, 5.877], [12.782, 2.738, 6.004], [4.509, 2.552, 12.462], [9.315, 0.132, 6.283], [1.542, 12.295, 0.75], [1.297, 4.809, 7.092], [11.896, 11.942, 4.834], [13.589, 11.634, 11.043], [14.722, 14.551, 3.684], [1.393, 13.519, 7.039], [5.484, 5.848, 7.401], [10.42, 6.964, 0.792], [1.716, 2.0, 10.43], [6.441, 6.341, 0.645], [5.212, 14.525, 0.545], [8.272, 4.54, 13.115], [3.013, 2.845, 0.423]]}}, "structure_as_vasp_had_left_it": {"cubic_cell_side_angstrom": 15.278, "positions_angstrom": {"As": [[1.333, 13.407, 9.656], [7.667, 9.187, 5.697], [4.57, 12.556, 8.997], [9.055, 3.688, 5.081], [9.834, 8.418, 6.732], [4.078, 10.671, 5.673], [3.968, 12.966, 6.632], [6.171, 9.085, 7.699], [6.622, 3.271, 5.305], [13.238, 13.979, 14.901], [2.583, 11.283, 9.781], [2.099, 0.323, 0.772], [8.619, 5.227, 1.654]], "Sb": [[8.716, 8.296, 13.627], [12.026, 9.346, 11.585], [8.245, 0.683, 12.003], [11.774, 14.745, 5.024], [1.052, 7.481, 4.928], [11.822, 13.523, 12.544], [11.002, 2.527, 14.57], [0.525, 5.343, 9.851], [6.568, 8.848, 1.969], [14.823, 2.063, 7.891], [14.687, 1.208, 1.643], [8.023, 8.183, 9.473], [7.197, 12.598, 15.066], [3.716, 2.833, 3.275], [5.654, 14.217, 3.358], [11.53, 8.608, 4.589], [5.082, 6.409, 11.936], [14.705, 11.905, 2.737], [12.199, 5.219, 7.038], [13.164, 5.778, 13.368], [3.49, 15.14, 9.803], [1.063, 8.148, 12.369], [10.783, 1.05, 8.506], [2.608, 8.854, 1.775], [3.964, 14.277, 12.562], [12.998, 11.342, 7.401], [3.564, 3.826, 8.72], [1.014, 5.096, 1.23], [0.118, 12.903, 13.732]], "Te": [[3.073, 7.465, 10.286], [13.631, 8.712, 6.487], [13.111, 0.507, 11.397], [9.368, 9.432, 1.908], [1.271, 0.267, 13.503], [5.915, 2.13, 10.048], [6.719, 13.265, 12.325], [13.45, 4.77, 0.733], [3.057, 0.114, 3.684], [10.123, 6.748, 11.749], [6.537, 2.234, 2.871], [0.728, 5.403, 13.091], [14.633, 7.927, 9.955], [3.535, 6.867, 3.639], [13.43, 3.671, 9.782], [0.35, 3.293, 3.446], [10.089, 2.984, 11.56], [5.569, 10.24, 14.959], [9.923, 10.782, 12.96], [6.427, 8.953, 11.705], [6.916, 11.401, 8.83], [9.811, 15.236, 14.348], [9.484, 4.391, 7.556], [3.264, 7.411, 14.744], [10.466, 14.734, 2.484], [12.143, 5.884, 4.243], [6.692, 2.508, 14.253], [13.198, 14.794, 8.168], [4.115, 11.736, 3.263], [6.218, 1.045, 6.759], [10.506, 10.347, 8.413], [8.109, 5.988, 4.111], [8.341, 12.14, 2.937], [6.873, 5.496, 9.747], [12.664, 11.712, 0.803], [13.45, 8.508, 14.013], [9.539, 14.265, 10.084], [7.725, 11.801, 5.681], [11.691, 1.935, 2.126], [13.713, 1.998, 13.696], [15.175, 8.023, 2.301], [3.117, 11.519, 12.337], [3.535, 1.921, 6.635], [1.493, 10.118, 5.895], [12.809, 2.721, 5.976], [4.504, 2.577, 12.452], [9.272, 0.085, 6.324], [1.555, 12.485, 0.872], [1.276, 4.824, 7.079], [11.914, 11.932, 4.839], [13.594, 11.652, 11.043], [14.694, 14.588, 3.754], [1.377, 13.54, 7.046], [5.503, 5.825, 7.374], [10.431, 6.928, 0.781], [1.723, 2.018, 10.437], [6.443, 6.312, 0.611], [5.232, 14.512, 0.546], [8.298, 4.547, 13.082], [2.987, 2.868, 0.399]]}}, "notes_on_the_results": {"why_null": "Values of youngs_modulus_gpa, bulk_modulus_gpa and shear_modulus_gpa that aren't known to be sound are left out."}, "run_times": ["melt and quench on a learned NEP in LAMMPS, and an anneal on PET-MAD-S 1.6, 6 runs (98 to 102 atoms): 899 to 1,196 s each on 4 vCPUs (AMD EPYC).", "r²SCAN+rVV10 relaxation in our DFT code, 6 runs (98 to 102 atoms): 87 to 148 s each on 8 vCPUs (AMD EPYC).", "r²SCAN optical spectrum and HSE06 levels in our DFT code, 6 runs (98 to 102 atoms): 144 to 249 s each on 16 vCPUs (AMD EPYC, Intel Xeon)."]}